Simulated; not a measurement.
{"step": "Ru(EtCp)(dmpd)* + O* → Ru(cyclo[C(CHCH3)CHCHCHCH])(dmpd)* + OH*", "covered_by": "O*, 12 in the cell, or 7.5 a nm²", "abbreviations": {"dmpd": "2,4-dimethylpentadienyl, C7H11", "EtCp": "ethylcyclopentadienyl, C7H9"}, "face": "Ru(0001)", "about": "Part of a network of reactions for the thermal atomic layer deposition of Ru on itself. The slab was cut from the crystal at rev-vdW-DF2's lattice (a = 2.711, c = 4.276 Å), and is 6.4 Å thick, with its lowest 50% of atoms held. In rev-vdW-DF2's tests of this slab with Cl, CO and an adatom, a finer k-mesh than the energies' moved an energy of adsorption by up to 0.01 eV (0.5%), a wider cell (where the site was the same) by 0.01 eV (0.6%), and more held layers by 0.07 eV (3.3%), where the percentages are of those energies' mean size.", "method": "Plane-wave PAW DFT in our DFT code. rev-vdW-DF2 made the structures and vibrations, from starts that learned potentials proposed, and r²SCAN+rVV10, optB88-vdW and RPBE are single points on those structures. optB88-vdW is close kin to rev-vdW-DF2, so their agreement shows little. RPBE has no dispersion, so it binds large fragments too weakly, to the slab and to each other. A star marks what is adsorbed. Energies are electronic, with no zero-point energy unless they say so. PET-MAD ran with D3 dispersion. The slab is Ru100, with its lowest 50 atoms held, in a cell of 1.59 nm² by 27.5 Å, with a dipole correction. Its k-mesh is 2×2 shifted for structures and 3×3 shifted for energies, which are extrapolated from a Gaussian smearing of 0.2 eV. Each energy had a search for lower electronic states. rev-vdW-DF2's also tested for a magnet, and the other methods have spin only where it found one. In a bond or a structure the slab's atoms are marked (s) and the layer's (l), and z is from the slab's highest atom under the layer alone. Atoms count as bonded within 1.22 times the sum of their covalent radii plus 0.1 Å, and hollows of different stacking aren't told apart. Wavenumbers are with the slab held still, so by the reduced mass the stretch of a bond to one of its atoms is too low, by up to about half where that atom is much the lighter. The layer is held still too, so the stretch of a heavy atom's bond to one of its light atoms can be several times too low. The layer's copies are spectators, and whatever the equation names is added to them. Every structure has that same count, which stay whole on the slab but are arranged anew, and its energy is taken against the layer alone, as its own search arranged it, which needn't be the lowest way. What is added can squeeze the spectators into the rest of a small cell, which can cost more than on a wide face at this coverage. Only a metal atom that is added, bare or in a complex, may bond to spectators, and not if one of its ligands is their like. Any other bond to one counts as another species, and so as another step. Whether such a layer would form, or last at a process's temperature, isn't tested here. Each reactant and product is at its lowest found, in a cell of its own with the whole layer. But Ru(EtCp)(dmpd)* was sought by landing the free molecule, so a lower form may lie behind a barrier. A path may pass through such a form, and the values still count from the given one.", "the_layer_alone_in_rev-vdW-DF2": {"copies_by_their_bonds": {"O to 3 Ru": 12}}, "search": "The learned potential PET-MAD began 18 scans and 40 guesses with the bonds half made, tried tops in 64 further arrangements of the spectators, and refined the lowest. DFT tried 3 of its lowest paths, and a lower one may exist. Moves between sites, of the spectators too, are taken to be faster than the step.", "known_errors": ["Against 15 barriers of small molecules on Ru, Rh, Ir and NiAl, derived from measurements (three are those of functionals that match molecular beams, one of them RPBE), the mean absolute error was 0.41 eV (46% of the mean size) in rev-vdW-DF2, 0.50 (55%) in r²SCAN+rVV10, 0.35 (39%) in optB88-vdW and 0.16 (18%) in RPBE. On average rev-vdW-DF2 put the 7 from the gas 0.56 eV (77%) too low, the 5 splittings on the surface 0.29 eV (31%) too low and the 3 recombinations 0.28 eV (22%) too high. In rev-vdW-DF2, 29 differences between them of over 0.2 eV (0.87 on average) were 58% off, and 86% had the right sign. So rev-vdW-DF2 missed our pass mark (0.2 eV and 25%, with differences under 50% off and 85% right in sign). RPBE met it. Trends between faces are barely tested. No measured case had a halogen, a precursor or a large ligand, or was on Mo or a silicide.", "In all 26 whole reactions that were checked against tabulated enthalpies (of metal halides, carbonyls and RuO₄), all four methods put the way from the gaseous precursor to the film too far uphill, by a mean 1.6 to 1.9 eV a molecule (47% to 57% of the mean size). Their spread doesn't show this error, and how it's shared among the steps is unknown.", "That check is of clean faces. Among spectators only two values were checked, water's binding among O on Ru and CO's barrier to burning among O on Rh (with 0.44 of a layer, against the measured 0.5), and the mean absolute error was 0.18 eV (20% of the mean size) in rev-vdW-DF2, 0.33 (37%) in r²SCAN+rVV10, 0.18 (21%) in optB88-vdW and 0.27 (30%) in RPBE. These are too few for a pass.", "A lower arrangement may exist. A fragment that is no step's reactant has seldom had such a start.", "Of 161 random states and tops on covered faces, a search twice as long from another seed found one lower by over 0.1 eV for 29 (18%), by 1.12 eV at most, and only a higher one for 25. It found one for 1 of the 2 that had none.", "In 14 random cases with no spin in the narrower cells, VASP's r²SCAN+rVV10 gave the saddles' heights over their two ends within 0.008 eV of this program's on average (1.0% of their mean size), and 0.04 eV at worst."], "outcome": "The top is a saddle that was converged on DFT's forces, with a negative curvature along its mode. DFT relaxations from its two sides gave the structures before and after it. Those could stop at 0.05 eV/Å, so either may be a shelf and no true minimum.", "top_above_the_reactants_eV": {"covered": {"rev-vdW-DF2": 1.5, "r²SCAN+rVV10": 1.68, "optB88-vdW": 1.52, "RPBE": 0.85, "range": "0.83 eV, 60% of their mean size (0.18 eV without RPBE)"}}, "rates": {"about": "By transition-state theory, at kT/h over the highest in free energy of the top and the two sides, with no tunnelling, diffusion or count of equivalent paths. Where two fragments meet, a constant is per site, and is to be multiplied by both coverages. The adsorbate's atoms vibrate harmonically on a rigid slab, with imaginary modes and those under 50 cm⁻¹ raised to that, which understates the entropy of what is loosely bound. They leave out the layer's own vibrations and the entropy of its arrangements. The products apart have no energy here, so no rise to them is counted.", "°C": [200, 300, 400], "forward": {"rev-vdW-DF2_zero_point_change_to_the_top_eV": -0.16, "rev-vdW-DF2_prefactor_over_the_top_at_300_°C_per_s": "4.1e+13", "log10_rate_constant_per_s": {"rev-vdW-DF2": [-0.8, 1.8, 3.6], "r²SCAN+rVV10": [-2.7, 0.2, 2.3], "optB88-vdW": [-1.0, 1.6, 3.5], "RPBE": [6.1, 7.5, 8.5], "range": [8.8, 7.3, 6.2], "range_without_RPBE": [1.9, 1.6, 1.3]}}}, "in_rev-vdW-DF2": {"apart": {"Ru(EtCp)(dmpd)*": "C to 1 Ru", "O*": "O to 3 Ru"}, "along_the_path": {"before": {"eV_against_the_top_on_the_structures_mesh": -0.79, "parting_C24–H25_Å": 1.11, "forming_H25–O36_Å": 2.26, "bonded": "O to 3 Ru"}, "top": {"eV_against_the_top_on_the_structures_mesh": 0.0, "parting_C24–H25_Å": 1.47, "forming_H25–O36_Å": 1.13, "bonded": "O to 3 Ru"}, "after": {"eV_against_the_top_on_the_structures_mesh": -0.07, "parting_C24–H25_Å": 1.96, "forming_H25–O36_Å": 0.99, "bonded": "O to 3 Ru"}}, "at_the_top": {"bonds_to_the_slab_Å": {"O36–Ru(s)": [2.11, 2.12, 2.14]}, "own_bonds_Å": {"Ru1–C2": 2.2, "Ru1–C5": 2.2, "C2–C5": 1.43, "C5–C6": 1.51, "Ru1–C10": 2.19, "C5–C10": 1.44, "Ru1–C12": 2.16, "C10–C12": 1.43, "Ru1–C13": 2.15, "C12–C13": 1.44, "C12–C16": 1.51, "C20–C24": 1.5, "Ru1–C27": 2.28, "C24–C27": 1.42, "Ru1–C28": 2.18, "C27–C28": 1.45, "Ru1–C30": 2.17, "C28–C30": 1.43, "Ru1–C32": 2.23, "C30–C32": 1.44, "Ru1–C34": 2.25, "C27–C34": 1.45, "C32–C34": 1.42}, "bader_charge_e": -0.12, "bader_charges_e": {"Ru1": 0.71, "C2": -0.14, "C5": -0.07, "C6": 0.04, "C10": -0.11, "C12": -0.06, "C13": -0.11, "C16": 0.04, "C20": 0.03, "C24": -0.1, "C27": -0.07, "C28": -0.11, "C30": -0.1, "C32": -0.06, "C34": -0.1, "O36": -0.96}, "work_function_eV": {"the_layer_alone": 6.06, "with_it": 4.39}, "wavenumbers_cm-1": "845i 20 24 31 35 41 57 65 115 119 131 148 160 174 184 205 211 222 276 293 301 320 350 369 375 397 414 428 441 444 465 521 543 571 575 595 636 659 717 791 802 812 820 845 852 858 874 890 892 898 911 948 962 980 987 990 1008 1013 1014 1016 1035 1041 1046 1062 1081 1173 1178 1193 1248 1262 1304 1340 1346 1356 1362 1362 1368 1370 1398 1420 1428 1428 1434 1437 1442 1449 1466 1479 1502 2898 2934 2936 2978 2996 2996 2997 3023 3024 3026 3028 3032 3047 3102 3114 3124 3138 3144 3159", "to_the_nearest_spectators_Å": ["H31–O(l) 2.49", "C32–O(l) 3.10", "O36–O(l) 3.18"], "structure_Å": "Ru1 0.00 0.00 5.26; C2 0.52 -0.33 7.37; H3 0.53 0.65 7.85; H4 1.37 -0.96 7.65; C5 -0.69 -1.04 7.07; C6 -0.72 -2.54 7.23; H7 -1.12 -2.80 8.22; H8 0.29 -2.96 7.16; H9 -1.36 -3.02 6.47; C10 -1.81 -0.43 6.41; H11 -2.60 -1.12 6.11; C12 -1.89 0.88 5.84; C13 -0.82 1.82 6.06; H14 -0.45 2.02 7.06; H15 -0.82 2.70 5.41; C16 -3.03 1.18 4.90; H17 -3.87 1.62 5.46; H18 -3.39 0.29 4.38; H19 -2.72 1.92 4.15; C20 2.39 -3.31 4.64; H21 2.31 -3.13 5.73; H22 2.46 -4.40 4.50; H23 3.33 -2.86 4.30; C24 1.21 -2.75 3.90; H25 1.48 -3.10 2.49; H26 0.28 -3.35 3.90; C27 1.03 -1.35 3.74; C28 -0.16 -0.70 3.20; H29 -1.04 -1.21 2.82; C30 0.07 0.71 3.21; H31 -0.62 1.47 2.84; C32 1.36 0.96 3.79; H33 1.82 1.94 3.91; C34 1.93 -0.28 4.14; H35 2.90 -0.43 4.61; O36 1.57 -3.34 1.39; Ru(s) 2.92 -2.59 -0.05; Ru(s) 0.34 -2.52 -0.13; Ru(s) 1.63 -4.83 -0.13; O(l) -2.28 0.66 1.18; O(l) 2.92 0.55 1.15; O(l) 4.33 -1.77 1.15"}}, "notes": ["On the clean face's lowest proposed path DFT found no saddle, as it only rises towards the products, so there is no top to compare.", "Some of the clean face's values are from a cell of another width."], "run_times": ["a search for a fragment's layers with the learned potential PET-MAD (137 atoms): 3,325 s on 16 vCPUs (AMD EPYC).", "anneals by molecular dynamics, and relaxations with a learned potential, and not DFT (112 atoms): 113 s on one shared H100.", "relaxations with a learned potential, and not DFT (112 atoms): 1 s on one shared H100.", "rev-vdW-DF2 relaxation of a slab in our DFT code, 4 runs (112 atoms): 83 to 99 s each on 16 vCPUs (AMD EPYC).", "rev-vdW-DF2 single point on a slab in our DFT code, with a search for lower electronic states, 3 runs (112 atoms): 66 to 700 s each on 16 vCPUs (AMD EPYC).", "a search for a fragment's poses with the learned potential PET-MAD (135 atoms): 786 s on 16 vCPUs (AMD EPYC).", "a search for a step's saddles with the learned potential PET-MAD, 2 runs (136 to 148 atoms): 1,848 to 2,915 s each on 16 vCPUs (AMD EPYC).", "a search for a fragment's poses among spectators with the learned potential PET-MAD (147 atoms): 390 s on 16 vCPUs (AMD EPYC).", "rev-vdW-DF2 search for a saddle and its ends in our DFT code, with the learned potential PET-MAD choosing the steps (148 atoms): 2,263 s on 16 vCPUs (AMD EPYC).", "r²SCAN+rVV10 single point on a slab in our DFT code, with a search for lower electronic states, 2 runs (112 to 148 atoms): 411 to 762 s each on 16 vCPUs (AMD EPYC).", "optB88-vdW single point on a slab in our DFT code, with a search for lower electronic states, 2 runs (112 to 148 atoms): 93 to 237 s each on 16 vCPUs (AMD EPYC).", "RPBE single point on a slab in our DFT code, with a search for lower electronic states, 2 runs (112 to 148 atoms): 111 to 174 s each on 16 vCPUs (AMD EPYC).", "a run of our DFT code that needed more memory (148 atoms): 451 s on 16 vCPUs (AMD EPYC).", "rev-vdW-DF2 single point on a slab in our DFT code, with a search for lower electronic states (148 atoms): 637 s on 32 vCPUs (AMD EPYC).", "rev-vdW-DF2 force constants of an adsorbate by finite differences in our DFT code, 6 runs (148 atoms): 2,097 to 2,539 s each on 16 vCPUs (AMD EPYC)."]}